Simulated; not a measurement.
{"formula": "ScW", "space_group": "P4/nmm", "property": "relaxed structure and formation energy", "method": {"name": "r²SCAN", "program": "our DFT code", "known_error": "On alloys and other crystals with few anions or none in our tests, it missed measured formation enthalpies by 0.05 eV per atom and volumes by 1.5% on average. Its competing phases and elements may have used any of our builds. Put on one zero, their energies agreed within 0.13 meV per atom in nine of ten, but about one magnetic run in fifty ended in another state."}, "notes": ["A learned potential took the relaxation's first steps, and DFT finished it. No distortion of lower symmetry was looked for, except any that an order of spins or orbitals brings, so the crystal may be unstable against one.", "The values with spin–orbit coupling rest on a further run, with no atom moved. All the others leave it out. In our tests on six compounds, our DFT code and VASP differed by 0.01 eV per atom on average in the coupling's effect on the formation energy.", "The hull is built from a list of measured and predicted phases of these elements, in the same method. Most of those were relaxed by a learned potential and then loosely by DFT, which in a few left the potential's cell as it was.", "In our tests the cohesive energies of 22 transition metals missed by 0.4 eV per atom on average, and a compound carries its elements' errors in proportion.", "The states at the Fermi level are averaged over about 0.1 eV.", "The formation energy is relative to hcp Sc (ferromagnetic in r²SCAN, unlike the real metal; the moments lower that metal by about 40 meV per Sc atom) and bcc W.", "Our list of phases has no other structure of this formula, so none was compared."], "values": {"formation_energy_eV_per_atom": 0.141, "energy_above_hull_meV_per_atom": 141, "cohesive_energy_eV_per_atom": 5.86, "band_gap_eV": 0.0, "states_at_fermi_level_per_eV_per_atom": 0.72, "unenhanced_sommerfeld_coefficient_mJ_per_K2_per_mol_of_atoms": 1.69, "density_g_per_cm3": 9.6, "volume_Å3_per_atom": 19.78, "magnetic_order": "none", "formation_energy_with_spin_orbit_eV_per_atom": 0.155, "band_gap_with_spin_orbit_eV": 0.0, "states_at_fermi_level_with_spin_orbit_per_eV_per_atom": 0.74, "dimensions_of_bonding": 3, "is_polar": false, "nearest_neighbours_Å": {"W–W": 2.67, "Sc–W": 2.89}, "neighbours": {"Sc": "5 W (4 at 2.89 and 1 at 3.16 Å) and 8 Sc (4 at 3.23 and 4 at 3.49 Å)", "W": "8 W (4 at 2.67 and 4 at 3.23 Å) and 5 Sc (4 at 2.89 and 1 at 3.16 Å)"}, "lowest_mixture_of_other_formulas": [{"formula": "Sc", "share_of_atoms": 0.5}, {"formula": "W", "share_of_atoms": 0.5}], "energy_above_that_mixture_meV_per_atom": 141}, "structure": {"origin_choice": 2, "cell": {"a": 3.233, "c": 7.572}, "sites": [["Sc", "2c", 0.25, 0.25, 0.1739], ["W", "2c", 0.25, 0.25, 0.5916]], "relaxed_in": "r²SCAN", "before_relaxation": {"source": "a calculated one from the Alexandria database", "space_group": "P4/nmm", "origin_choice": 2, "cell": {"a": 3.236, "c": 7.563}, "sites": [["Sc", "2c", 0.25, 0.25, 0.1718], ["W", "2c", 0.25, 0.25, 0.5936]]}}, "notes_on_the_results": {"notes": ["No lower state came from starting with parallel or opposed spins."]}, "run_times": {"relaxation_and_ground_state": ["The learned potential PET-MAD, first guess at the structure, which DFT may not use (4 atoms): 9 s on 4 vCPUs (AMD EPYC).", "Our DFT code, r²SCAN single point, 11 runs: from 4 s (4 atoms, 147 k-points, spin-polarised) to 48 s (8 atoms, 192 k-points, spin-polarised, light settings) on 4 vCPUs, summing to 2.6 min.", "Our DFT code, r²SCAN relaxation (4 atoms, 486 k-points, 7 steps): 20 s on 4 vCPUs (Intel Xeon).", "Our DFT code, r²SCAN relaxation (4 atoms, 2,700 k-points, 6 steps): 11 s on 16 vCPUs (Intel Xeon).", "Our DFT code, r²SCAN single point with band energies (4 atoms, 576 k-points, bands at 228 k-points): 21 s on 4 vCPUs (Intel Xeon).", "Our DFT code, r²SCAN single point with density of states (4 atoms, 2,000 k-points): 11 s on 4 vCPUs (AMD EPYC).", "Our DFT code, r²SCAN+SOC single point with density of states (4 atoms, 2,000 k-points): 19 s on 16 vCPUs (Intel Xeon).", "Together these used 23 vCPU-minutes."]}}